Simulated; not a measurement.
{"material": "OsO₂ on AlGaSb₂(001)", "family": "metallic compounds on III–V and II–VI semiconductors", "design": {"semiconductor": "AlGaSb2", "face": "(001)", "contact": "OsO2"}, "name": "OsO₂ on AlGaSb₂(001)", "semiconductor": "AlGaSb2", "semiconductor_face": "(001)", "contact": "OsO2", "contact_structure": "relaxed from COD 9007542", "contact_space_group": "P4_2/mnm", "spin": "none, so any magnetic order is left out", "terminating_element": null, "segregated_element": null, "method": "Periodic cells of alternating semiconductor and contact, each with two interfaces and its own orientation of the contact, which takes the strain. The learned potential PET-MAD chose each cell's endings and arrangement. Our DFT code then relaxed all but the semiconductor's middle in r²SCAN (PAW, 480 eV). A barrier joins r²SCAN's Fermi level to the bulk's HSE06 band edges through the electrostatic potential in that middle, with spin–orbit coupling in the valence edge. It and the interface energy are means of the cell's two interfaces. The interface energy is against the bulk semiconductor and the strained contact, whose strain energy is the learned potential's, at the chemical potentials given, which are in the middle of any range that is left free, and against the pure element for any added atoms. That with no reservoir has each cell at the potentials that favour it least, of those that the two crystals allow with the difference between the two mixed elements held as given. A relaxation has settled once its forces are under 0.12 eV/Å and the next step promises under 0.03 eV, or once they are under 0.35 eV/Å and two steps have gained under 0.03 eV.", "check_against_measurements": {"summary": "This method failed its comparison with measurements on such contacts. Against 47 published barriers of cleanly laid contacts on III–V crystals, nearly all pure metals and two on an antimony-covered face, it was 0.30 eV off (root mean square), and 0.19 eV too low on average. The difference between two contacts on one crystal was 0.22 eV off, which is worse than the 0.17 eV of predicting none, though the difference between two semiconductors under one metal did beat that. These compounds, the ordered alloys and interface energies are unchecked. So these values are this method's, and aren't known to be a real contact's.", "properties": {}}, "notes": ["every interface is clean and at 0 K; the search lets the outer 3 to 4 Å of each crystal mix, which for a reactive metal can take up most or all of the contact, as that may be only 11 Å thick", "the search is short and can miss the lowest arrangement, and the barriers have no image lowering or band bending", "the k-mesh is shifted to leave out the zone's centre, so states at a band's very edge aren't sampled; a negative barrier means that the Fermi level lies in the band, and its size is rough", "VASP supplied the band edges' small steps from the k-mesh to the true extrema, and the spin–orbit shift", "the two mixed elements' chemical potentials differ as the energies of formation of AlSb and GaSb do, or as nearly as the contact allows", "AlGaSb₂ is an ordered crystal, which stands for the alloy with equal parts", "a parent compound's calculated gap is 0.2 to 0.4 eV too narrow, so this crystal's is probably narrower than the real alloy's"], "caution": "Some of these results are doubtful; see the notes after them.", "electron_barrier_eV": 0.58, "hole_barrier_eV": 0.26, "hse06_band_gap_eV": 0.85, "interface_energy_J_per_m2": -5.4, "interface_energy_with_no_reservoir_J_per_m2": -3.76, "values_are": "means over the cells", "cells_without_a_result": 0, "barrier_standard_error_eV": 0.68, "barrier_standard_error_is": "from the difference between a cell's two interfaces", "chemical_potentials_against_the_elements_eV": {"Al": -0.3, "Ga": -0.23, "Sb": -0.23, "Os": -1.57, "O": -0.79}, "cells": [{"contact_face": "(001)", "contact_strains_percent": [-2.4, -2.4], "area_angstrom2": 38.0, "formula": "Al12Ga8O31Os11Sb17", "electron_barrier_eV": 0.58, "hole_barrier_eV": 0.26, "interface_energy_J_per_m2": -5.4, "rough_electron_barriers_at_the_semiconductors_upper_and_lower_faces_from_the_field_in_its_middle_eV": [1.26, -0.09], "k_mesh": [4, 4, 1], "largest_force_eV_per_angstrom": 0.078, "relaxation_settled": true, "thickest_mixed_layer_angstrom": 1.8, "contact_atoms": 42, "contact_atoms_over_3.6_angstrom_from_the_semiconductors": 10, "structure_from_the_learned_potential": {"lattice_angstrom": [[4.358, 4.358, 0.0], [-4.358, 4.358, 0.0], [-0.013, 2.085, 38.376]], "species": ["Os", "Os", "O", "O", "O", "O", "O", "O", "O", "O", "Os", "Os", "Al", "Al", "O", "O", "O", "O", "Al", "Sb", "Sb", "Sb", "Ga", "Ga", "Sb", "Sb", "Al", "Al", "Sb", "Sb", "Ga", "Ga", "Sb", "Sb", "Al", "Al", "Sb", "Sb", "Ga", "Ga", "Sb", "Sb", "Al", "Al", "Sb", "Sb", "Ga", "Ga", "Sb", "Sb", "Al", "O", "O", "O", "Al", "O", "Os", "O", "O", "Al", "O", "O", "O", "Os", "O", "O", "Os", "O", "O", "O", "O", "Os", "Os", "Os", "Os", "O", "O", "O", "O"], "cartesian_positions_angstrom": [[-0.584, 4.963, -15.623], [-0.575, 0.575, -15.587], [-1.936, 1.932, -15.56], [-1.951, 6.316, -15.584], [0.771, 3.6, -15.577], [-3.567, 3.587, -15.562], [-1.427, 4.132, -14.022], [0.248, 5.813, -14.016], [0.268, 1.401, -13.983], [2.977, 4.066, -13.97], [1.578, 2.773, -13.978], [-2.734, 2.763, -13.967], [-0.587, 4.969, -12.723], [-0.524, 0.535, -12.648], [0.604, 3.712, -12.291], [-1.792, 1.785, -12.273], [-1.843, 6.185, -12.237], [-3.565, 3.748, -12.12], [-2.645, 2.661, -11.013], [2.025, 3.161, -10.762], [-0.272, 2.216, -9.314], [-0.083, 6.406, -9.176], [0.012, -0.025, -7.734], [0.001, 4.254, -7.628], [2.179, 4.358, -6.152], [-2.179, 4.358, -6.152], [2.179, 2.179, -4.608], [2.179, 6.537, -4.608], [0.0, 6.537, -3.064], [0.0, 2.179, -3.064], [0.0, 0.0, -1.532], [0.0, 4.358, -1.532], [2.179, 4.358, 0.0], [-2.179, 4.358, 0.0], [2.179, 2.179, 1.544], [2.179, 6.537, 1.544], [0.0, 6.537, 3.088], [0.0, 2.179, 3.088], [0.0, 0.0, 4.62], [0.0, 4.358, 4.62], [2.179, 4.358, 6.152], [-2.179, 4.358, 6.152], [2.184, 2.181, 7.643], [2.171, 6.532, 7.768], [0.089, 2.178, 9.23], [-0.094, 6.537, 9.252], [-4.286, 4.368, 10.822], [-0.09, 4.34, 10.828], [2.157, 5.097, 12.163], [-2.182, 3.683, 12.378], [3.028, 4.841, 14.698], [0.18, 8.211, 14.764], [-1.539, 6.134, 14.8], [-1.07, 2.146, 14.91], [-2.712, 4.861, 15.206], [2.448, 4.053, 16.244], [-0.613, 6.971, 16.261], [-1.858, 3.965, 16.471], [0.756, 1.434, 16.492], [-0.64, 2.624, 16.543], [0.686, 5.755, 16.545], [0.2, 7.892, 17.931], [-1.438, 6.216, 17.927], [1.559, 4.865, 17.91], [0.239, 3.488, 17.978], [-1.411, 1.809, 18.009], [-2.776, 4.855, 18.005], [-1.946, 4.015, 19.577], [2.386, 4.029, 19.545], [0.769, 1.32, 19.588], [0.749, 5.68, 19.537], [-0.586, 2.669, 19.576], [-0.602, 7.044, 19.535], [1.574, 4.86, 21.164], [-2.764, 4.848, 21.192], [-1.417, 1.845, 21.176], [-1.414, 6.208, 21.157], [0.226, 3.501, 21.183], [0.23, 7.861, 21.15]]}, "structure_relaxed_in_r2scan": {"lattice_angstrom": [[4.358, 4.358, 0.0], [-4.358, 4.358, 0.0], [0.002, 2.049, 38.333]], "species": ["Os", "Os", "O", "O", "O", "O", "O", "O", "O", "O", "Os", "Os", "Al", "Al", "O", "O", "O", "O", "Al", "Sb", "Sb", "Sb", "Ga", "Ga", "Sb", "Sb", "Al", "Al", "Sb", "Sb", "Ga", "Ga", "Sb", "Sb", "Al", "Al", "Sb", "Sb", "Ga", "Ga", "Sb", "Sb", "Al", "Al", "Sb", "Sb", "Ga", "Ga", "Sb", "Sb", "Al", "O", "O", "O", "Al", "O", "Os", "O", "O", "Al", "O", "O", "O", "Os", "O", "O", "Os", "O", "O", "O", "O", "Os", "Os", "Os", "Os", "O", "O", "O", "O"], "cartesian_positions_angstrom": [[-0.576, 5.001, -15.587], [-0.54, 0.589, -15.566], [-1.905, 1.947, -15.553], [-1.939, 6.356, -15.55], [0.784, 3.638, -15.558], [-3.532, 3.6, -15.549], [-1.421, 4.157, -13.982], [0.269, 5.853, -13.974], [0.312, 1.434, -13.965], [3.002, 4.082, -13.935], [1.587, 2.823, -13.958], [-2.698, 2.772, -13.972], [-0.593, 5.016, -12.692], [-0.465, 0.555, -12.64], [0.61, 3.749, -12.269], [-1.75, 1.788, -12.261], [-1.852, 6.24, -12.209], [-3.545, 3.747, -12.076], [-2.637, 2.623, -11.006], [1.958, 3.17, -10.686], [-0.322, 2.194, -9.261], [-0.109, 6.384, -9.185], [0.003, -0.06, -7.716], [0.002, 4.255, -7.617], [2.179, 4.358, -6.152], [-2.179, 4.358, -6.152], [2.179, 2.179, -4.608], [2.179, 6.537, -4.608], [0.0, 6.537, -3.064], [0.0, 2.179, -3.064], [0.0, 0.0, -1.532], [0.0, 4.358, -1.532], [2.179, 4.358, 0.0], [-2.179, 4.358, 0.0], [2.179, 2.179, 1.544], [2.179, 6.537, 1.544], [0.0, 6.537, 3.088], [0.0, 2.179, 3.088], [0.0, 0.0, 4.62], [0.0, 4.358, 4.62], [2.179, 4.358, 6.152], [-2.179, 4.358, 6.152], [2.159, 2.182, 7.642], [2.155, 6.537, 7.761], [0.059, 2.19, 9.221], [-0.114, 6.556, 9.232], [-4.362, 4.383, 10.804], [-0.141, 4.362, 10.785], [2.081, 5.096, 12.16], [-2.236, 3.702, 12.329], [3.01, 4.818, 14.652], [0.157, 8.184, 14.711], [-1.491, 6.128, 14.719], [-1.068, 2.112, 14.88], [-2.695, 4.841, 15.113], [2.493, 4.035, 16.276], [-0.583, 6.951, 16.189], [-1.828, 3.967, 16.395], [0.8, 1.427, 16.411], [-0.605, 2.615, 16.494], [0.695, 5.762, 16.54], [0.252, 7.9, 17.938], [-1.421, 6.212, 17.929], [1.594, 4.862, 17.909], [0.267, 3.49, 17.928], [-1.386, 1.812, 17.96], [-2.735, 4.844, 17.935], [-1.904, 4.002, 19.54], [2.416, 4.024, 19.524], [0.815, 1.301, 19.552], [0.787, 5.677, 19.513], [-0.541, 2.65, 19.528], [-0.569, 7.043, 19.512], [1.602, 4.856, 21.15], [-2.717, 4.828, 21.157], [-1.378, 1.83, 21.144], [-1.381, 6.204, 21.141], [0.269, 3.482, 21.149], [0.263, 7.857, 21.136]]}}], "notes_on_the_results": {"notes": ["at electron barriers under 0.15 eV the Fermi level is inside r²SCAN's own conduction band, whose electrons may hold the barrier up", "at hole barriers under −0.03 eV the Fermi level is inside r²SCAN's own valence band, whose holes may hold the barrier up", "in its cell the two crystals have mixed, so the interface isn't abrupt: the barrier there is that of the mixed layer found, and not of the contact's own crystal and face, and the interface energy includes the heat of that reaction, as far as this thin cell and short search let it go", "the search could add or remove atoms at the chemical potentials given, as if from a reservoir, and the interface energy includes what that gained; had the two crystals been their only source, with pure elements left over or the alloy's proportions shifted, the same cells would give −3.76 J/m², or less if those elements reacted in turn", "along (001) this ordered alloy is a stack of pure planes, and the search tried only three of each face's four endings, so which parent compound's layer meets the contact, and a surplus of up to a plane, may come from that limit or from only a slight preference"]}, "run_times": ["structure search with the learned potential PET-MAD, 3 runs (79 to 133 atoms): 508 to 722 s each on 16 vCPUs (AMD EPYC).", "r²SCAN relaxation in our DFT code (79 atoms): 225 s on 16 vCPUs (Intel Xeon).", "r²SCAN single point in our DFT code (79 atoms): 98 s on 16 vCPUs (AMD EPYC)."]}